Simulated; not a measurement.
{"formula": "CsK2Au3Bi2", "space_group": "R-3m", "property": "refractive index and optical absorption", "method": {"name": "r²SCAN+rVV10 by independent particles, moved to HSE06's gap, without excitons, local fields, phonons or spin–orbit coupling", "program": "dft", "known_error": "In our tests on 54 crystals with direct gaps over 1.2 eV, it missed the refractive index measured below the gap by 3% on average, while Abbe numbers were about a quarter too high, and absorption near the edge was often only half the measured."}, "notes": ["The onsets share the error of HSE06's gap. In our tests on 56 compounds of Tl, Pb or Bi, HSE06 without spin–orbit coupling missed the measured gap by 0.5 eV on average, and was usually too wide.", "Coordinates of k are in the reciprocal axes of the conventional cell.", "The remaining notes are on the crystal's structure and ground state.", "The ground state's two gaps alone don't show whether spin–orbit coupling has inverted the bands.", "Without spin–orbit coupling, the gap in r²SCAN+rVV10 of a compound of Pb, Bi or Po can be far wider than the real one, as it is in PbTe and Bi₂Te₃.", "With spin–orbit coupling a gap in r²SCAN+rVV10 is usually too narrow, unless the bands are inverted, so it needn't be nearer the real one than the gap without."], "caution": "Some of these results are doubtful; see the notes after them.", "values": {"refractive_index_at_long_wavelengths": 3.34, "electronic_permittivity": 11.2, "refractive_index_at_589_nm": 4.33, "refractive_index_at_589_nm_by_polarisation": {"across c": 4.18, "along c": 4.61}, "birefringence_at_long_wavelengths": 0.2, "birefringence_at_589_nm": 0.422, "abbe_number": null, "onset_of_direct_absorption_at_1_per_μm_eV": 1.41, "onset_above_band_gap_eV": 0.21, "onset_of_direct_absorption_at_10_per_μm_eV": 1.76, "direct_absorption_at_589_nm_per_μm": 35, "efficiency_of_an_ideal_solar_cell_0.5_μm_thick_by_direct_absorption_percent": 26.8}, "structure": {"cell": {"a": 6.317, "c": 22.154}, "sites": [["Cs", "3a", 0, 0, 0], ["K", "6c", 0, 0, 0.4233], ["Au", "9d", 0.5, 0, 0.5], ["Bi", "6c", 0, 0, 0.26]], "relaxed_in": "r²SCAN+rVV10", "starting_structure": "a calculated one from the Open Quantum Materials Database"}, "ground_state": {"method": "r²SCAN+rVV10", "program": "dft", "energy_above_hull_meV_per_atom": 0, "magnetic_order": "none"}, "notes_on_the_results": {"notes": ["Every transition is moved up by 0.26 eV, which makes the least direct gap 1.39 eV, as in HSE06. The band gap in HSE06 is 1.20 eV, and without phonons nothing is absorbed between the two.", "The transition across r²SCAN+rVV10's least direct gap, at the zone-boundary point k = (0, 0, 1.5), is allowed: its Kane energy 2|p|²/m is 4.60 eV, as a mean over polarisations (6.9 across c and 0.00 along c). That is summed over the 2 transitions within about 0.03 eV of the lowest.", "The polarisations' onsets lie close together: their spread, from where one reaches 1 per μm to where all do, is 0.03 eV.", "Up to 8 eV, the mean ε₂, smoothed by 0.1 eV, has a peak of 21 at 2.8 eV.", "Light of 589 nm lies above the direct gap, so the index there is the real part of a complex one, which we haven't tested and which can change fast with the wavelength. The mean index doesn't rise from 656 nm to 486, where it is 4.58 and 3.85, so it has no Abbe number.", "Sunlight (AM1.5G) offers 40.1 mA/cm² above the band gap of 1.20 eV, of which a film 500 nm thick on a mirror, with no reflection at its front, absorbs 32.4 by direct transitions. With only the radiative loss of a perfect absorber with that gap, a film's efficiency would be 26.8%.", "Spin–orbit coupling, which is left out, narrows the least direct gap by 0.42 eV, and may move the onsets by as much. A solar cell's efficiency could be far from this one."]}, "run_times": {"this_property": ["HSE06 single point with band energies (8 atoms, 108 k-points, bands at 3 k-points): 23 s on 16 vCPUs (AMD EPYC).", "r²SCAN+rVV10 single point with independent-particle optics (8 atoms, 196 k-points, 102 bands, k·p interpolation between the k-points): 87 s on 4 vCPUs (Intel Xeon).", "r²SCAN+rVV10 single point with independent-particle optics (8 atoms, 196 k-points, 1 k-point for the optics, 14 empty bands): 48 s on 4 vCPUs (Intel Xeon).", "Together these used 15 vCPU-minutes."]}}